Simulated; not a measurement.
{"formula": "Ag3Mo2O8", "space_group": "Cmce", "property": "plasma frequency and Fermi velocity", "method": {"name": "r²SCAN", "program": "The DFT code and BoltzTraP2 26.3.1", "known_error": "In our tests on 28 metals, its plasma frequencies missed the measured ones by 13% in the median and were mostly too high, most of all in the magnets Fe and FeSn, at 1.7 and 2.6 times the measured."}, "notes": ["BoltzTraP2 interpolated the bands from 4564 irreducible k-points. The sums over the Fermi surface are at 300 K, without spin–orbit coupling. The plasma frequency is Drude's, unscreened. All electrons are taken to have one mean free path λ, which isn't calculated. Correlations that make electrons heavier are left out.", "These are the figures of the magnetic order that is given, and can change much with that order.", "The remaining notes are on the crystal's structure and ground state.", "Without a U, r²SCAN can turn an insulating oxide or halide with moments into a metal.", "r²SCAN can give a metal moments that are too large, or that the real one lacks, and can choose the wrong order."], "caution": "Some of these results are doubtful; see the notes after them.", "structure": {"cell": {"a": 6.947, "b": 12.777, "c": 8.724}, "sites": [["Ag", "4a", 0, 0, 0], ["Ag", "8e", 0.25, 0.1254, 0.25], ["Mo", "8f", 0, 0.1314, 0.6121], ["O", "8f", 0, 0.0222, 0.7402], ["O", "8f", 0, 0.2508, 0.2183], ["O", "16g", 0.2106, 0.1238, 0.4977]], "relaxed_in": "r²SCAN", "starting_structure": "a calculated one from the Alexandria database"}, "values": {"plasma_frequency_eV": 0.49, "rms_fermi_velocity_1e5_m_per_s": 0.98, "resistivity_times_mean_free_path_1e-16_ohm_m2": 234, "lowest_plasma_frequency_eV": 0.22, "highest_plasma_frequency_eV": 0.67, "resistivity_times_mean_free_path_along_best_axis_1e-16_ohm_m2": 147, "resistivity_times_mean_free_path_along_worst_axis_1e-16_ohm_m2": 843, "spin_polarisation_of_current_percent": -99}, "ground_state": {"method": "r²SCAN", "program": "dft", "energy_above_hull_meV_per_atom": 31, "magnetic_order": "ferromagnetic", "kind_of_order_is_decided_in_this_method": false}, "notes_on_the_results": {"notes": ["The plasma frequency is 0.67 eV along a, 0.46 along c and 0.22 along b, with a root mean square of 0.49.", "The resistivity times λ is 147 × 10⁻¹⁶ Ω m² along a, 206 along c and 843 along b, with a harmonic mean of 234.", "The mean plasma frequency is 0.03 eV for the majority spin and 0.49 eV for the minority spin, which add in squares. In these sums the two spins have 0.00 and 0.14 states per eV and atom. With one relaxation time, the current's spin polarisation is 99%, in favour of the minority spin.", "In this method it has few carriers, whose number rests on a slight overlap of the bands, so these figures are only rough.", "The remaining notes are on the crystal's structure and ground state.", "The magnetic order is undecided, since the lowest states are too close to rank with confidence."]}, "run_times": {"this_property": ["r²SCAN single point with band energies, 30 runs (26 atoms, 240 k-points, spin-polarised): from 45 s (bands at 51 k-points) to 2.5 min (bands at 320 k-points) on 16 vCPUs (AMD EPYC), summing to 44 min.", "BoltzTraP2, band interpolation and Boltzmann transport, 5 runs (26 atoms, 12 bands): from 4 s (51 irreducible k-points) to 20 s (1,746 irreducible k-points) on 4 vCPUs (AMD EPYC), summing to 40 s.", "BoltzTraP2, band interpolation and Boltzmann transport (26 atoms, 12 bands, 4,564 irreducible k-points): 67 s on 32 vCPUs (AMD EPYC).", "Together these used 12 vCPU-hours."]}}